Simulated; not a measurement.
{"formula": "SrAu4Sn", "space_group": "C2/m", "property": "band gap", "method": {"name": "HSE06, without phonons or spin–orbit coupling", "program": "dft", "known_error": "In our tests HSE06 closed several narrow gaps, of up to 0.3 eV, and an optical one of 0.75 eV. A zero can also be false where the real crystal has a lower symmetry."}, "values": {"band_gap_eV": 0.0, "band_gap_with_spin_orbit_eV": null}, "structure": {"cell": {"a": 10.696, "b": 7.837, "c": 6.885, "beta": 106.78}, "sites": [["Sr", "4i", 0.1619, 0, 0.7641], ["Au", "4g", 0, 0.25, 0], ["Au", "4i", 0.1519, 0, 0.2552], ["Au", "8j", 0.1212, 0.3093, 0.4269], ["Sn", "4i", 0.4023, 0, 0.2214]], "relaxed_in": "r²SCAN", "starting_structure": "a calculated one from the Alexandria database"}, "ground_state": {"method": "r²SCAN", "program": "dft", "energy_above_hull_meV_per_atom": 60, "band_gap_eV": 0.0, "band_gap_with_spin_orbit_eV": 0.0, "magnetic_order": "none"}, "notes_on_the_results": {"notes": ["HSE06 with spin–orbit coupling wasn't run, since so plain a metal would have no gap with it either."]}, "run_times": {"this_property": ["HSE06 single point with band energies (12 atoms, 4×4×4 k-mesh, bands at 10 k-points): 76 s on 16 vCPUs (Intel Xeon)."]}}